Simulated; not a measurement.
{"material": "amorphous Hf₂P₂O₉ on GaSb", "family": "amorphous insulators on silicon, germanium and other cubic channels", "design": {"channel": "GaSb", "host": "Hf", "guest": "P", "share": 0.5, "nitrogen": 0}, "what": "one cell of amorphous Hf₂P₂O₉", "formula": "Hf16O72P16", "method": "Quenched from the melt with the learned potential PET-MAD, which also gave the vibrations, and relaxed with its cell in r²SCAN (our DFT code). The gap with vibrations is from one snapshot, so its difference from the gap at rest is noisy. A gap is at Γ. It passes over one filled level for every 20 anions, and up to as many empty ones that are spread over fewer than ten atoms. The optical permittivity is from r²SCAN in VASP.", "check_against_measurements": {"summary": "This method failed its check, against internal photoemission from one group on 12 channels and photoemission from seven groups on silicon. Between channels, a change in the insulator's conduction edge over the channel's valence edge was 0.68 eV off (root mean square), where 0.5 was allowed and predicting no change gives 0.70. A change of insulator was 0.69 eV off for electrons, against 0.64, and 0.87 for holes, against 0.92. Without silica, both were about twice as far off as predicting no change. Against internal photoemission, the conduction edges of insulators other than silica lay 0.5 eV too low on silicon, on average, and 0.5 eV too high on germanium. Barriers for holes were 0.7 eV too high on average, and Al₂O₃'s and HfO₂'s on silicon 0.9 to 2.3 eV too high. Nine of the alloy channels weren't compared, SiGe among them. The channel's gap, which the barrier for electrons subtracts, is unchecked, as are the density, the permittivity and the bonds.", "properties": {}}, "caveats": ["By our own rule, a cell is partly crystallised if its cations' strongest Bragg peak is over half a perfect crystal's. Glassy ones have 0.15 to 0.4 of it, and some lie between.", "The hybrid's gaps of these glasses can miss those of real films by about 2 eV either way. Silica's is 9.9 eV against a measured 8.9 (Afanas'ev and Stesmans, 2000)."], "quench_ps": 14.1, "partly_crystallised": false, "density_g_cm3": 4.602, "optical_permittivity_zz": 2.588, "gap_ev": {"r2scan": 5.239, "hse06": 6.454, "dielectric_dependent_pbe0": 8.631, "dielectric_dependent_pbe0_with_vibrations": 8.518}, "cations": {"Hf": {"anions_around": 5.875, "median_bond_angstrom": 2.089}, "P": {"anions_around": 4.0, "median_bond_angstrom": 1.529}}, "largest_force_left_ev_angstrom": 0.027, "structure_from_learned_potential": {"lattice_angstrom": [[11.878, 0.0, 0.0], [0.0, 11.878, 0.0], [0.0, 0.0, 11.878]], "sites_fractional": [["O", 0.6858, 0.1688, 0.7074], ["Hf", 0.238, 0.148, 0.6124], ["P", 0.69, 0.0827, 0.6098], ["O", 0.2736, 0.039, 0.7561], ["Hf", 0.4676, 0.0121, 0.5778], ["O", 0.0119, 0.7162, 0.7063], ["O", 0.4219, 0.1659, 0.6404], ["Hf", 0.5198, 0.5236, 0.8246], ["O", 0.3347, 0.7899, 0.4771], ["O", 0.9393, 0.3136, 0.6078], ["P", 0.1041, 0.1522, 0.3769], ["O", 0.3678, 0.5551, 0.5314], ["O", 0.2115, 0.084, 0.0772], ["O", 0.052, 0.246, 0.912], ["O", 0.303, 0.0082, 0.5279], ["P", 0.2228, 0.9413, 0.8155], ["O", 0.4166, 0.4281, 0.9245], ["O", 0.1984, 0.1998, 0.4548], ["P", 0.115, 0.6551, 0.32], ["O", 0.477, 0.5291, 0.1695], ["O", 0.7836, 0.01, 0.928], ["Hf", 0.9105, 0.1387, 0.9204], ["O", 0.0995, 0.8337, 0.5425], ["O", 0.3645, 0.2614, 0.0485], ["O", 0.4359, 0.4277, 0.6918], ["O", 0.6629, 0.914, 0.0676], ["O", 0.9216, 0.119, 0.7636], ["O", 0.3043, 0.3591, 0.2546], ["O", 0.2228, 0.5744, 0.3406], ["O", 0.8695, 0.4596, 0.7841], ["P", 0.1227, 0.0038, 0.0355], ["P", 0.6764, 0.6472, 0.6081], ["P", 0.8417, 0.7036, 0.0139], ["O", 0.3034, 0.8684, 0.8819], ["O", 0.6968, 0.3579, 0.5573], ["O", 0.4675, 0.3607, 0.504], ["O", 0.0915, 0.6461, 0.9255], ["P", 0.7341, 0.4454, 0.4699], ["O", 0.1001, 0.4352, 0.8296], ["Hf", 0.3154, 0.5158, 0.1917], ["O", 0.4973, 0.9851, 0.4089], ["O", 0.5554, 0.7594, 0.1656], ["O", 0.5215, 0.6688, 0.9426], ["O", 0.8063, 0.067, 0.5591], ["O", 0.6118, 0.3649, 0.7832], ["P", 0.433, 0.9993, 0.3], ["Hf", 0.2824, 0.2118, 0.1949], ["O", 0.8088, 0.2642, 0.9509], ["O", 0.7813, 0.7981, 0.9361], ["P", 0.1279, 0.3111, 0.8328], ["Hf", 0.4607, 0.8077, 0.8526], ["O", 0.124, 0.2054, 0.2605], ["P", 0.7112, 0.909, 0.942], ["P", 0.1129, 0.7673, 0.6494], ["O", 0.4199, 0.6607, 0.7647], ["Hf", 0.9531, 0.1434, 0.6017], ["O", 0.523, 0.9663, 0.2047], ["O", 0.4035, 0.1221, 0.2732], ["P", 0.5425, 0.8738, 0.1138], ["O", 0.2623, 0.6554, 0.1168], ["O", 0.2635, 0.3894, 0.5704], ["O", 0.989, 0.1726, 0.4274], ["O", 0.6305, 0.9722, 0.6373], ["O", 0.5737, 0.7188, 0.5694], ["P", 0.9716, 0.4215, 0.5497], ["Hf", 0.7509, 0.3944, 0.8707], ["O", 0.1311, 0.9885, 0.8976], ["O", 0.1506, 0.7778, 0.3083], ["Hf", 0.5904, 0.6053, 0.0804], ["O", 0.6147, 0.8923, 0.8609], ["O", 0.1426, 0.2558, 0.7188], ["P", 0.386, 0.4311, 0.5716], ["Hf", 0.1738, 0.5333, 0.514], ["O", 0.7534, 0.661, 0.0964], ["Hf", 0.4103, 0.7195, 0.5996], ["Hf", 0.1154, 0.7136, 0.0713], ["Hf", 0.5651, 0.2827, 0.6371], ["O", 0.6443, 0.4953, 0.9579], ["O", 0.003, 0.0491, 0.0419], ["O", 0.6352, 0.5815, 0.7143], ["O", 0.0616, 0.4101, 0.4586], ["Hf", 0.9948, 0.5714, 0.8068], ["O", 0.0949, 0.0653, 0.608], ["O", 0.2538, 0.3043, 0.8804], ["P", 0.3233, 0.3604, 0.9784], ["O", 0.7849, 0.7022, 0.6232], ["O", 0.2031, 0.6725, 0.631], ["O", 0.7225, 0.4233, 0.3503], ["O", 0.0335, 0.5079, 0.6282], ["Hf", 0.2155, 0.8946, 0.4226], ["O", 0.1236, 0.0246, 0.3624], ["O", 0.4367, 0.8701, 0.6876], ["O", 0.3309, 0.9258, 0.289], ["O", 0.9393, 0.759, 0.0705], ["O", 0.4594, 0.8814, 0.0199], ["O", 0.1383, 0.8845, 0.0781], ["O", 0.6029, 0.1402, 0.5274], ["O", 0.6729, 0.5584, 0.5053], ["O", 0.0552, 0.6341, 0.4315], ["O", 0.8698, 0.614, 0.9275], ["O", 0.1598, 0.8564, 0.7381], ["O", 0.0569, 0.6197, 0.2117], ["O", 0.2486, 0.4367, 0.0485], ["O", 0.8629, 0.4783, 0.5046]]}, "structure_after_r2scan": {"lattice_angstrom": [[12.042, -0.277, -0.363], [-0.277, 11.605, -0.192], [-0.363, -0.192, 11.648]], "sites_fractional": [["O", 0.704, 0.1895, 0.7076], ["Hf", 0.2416, 0.143, 0.6091], ["P", 0.6958, 0.0948, 0.6105], ["O", 0.2805, 0.0406, 0.7589], ["Hf", 0.4711, 0.0152, 0.5838], ["O", 0.0118, 0.7119, 0.6784], ["O", 0.4305, 0.1681, 0.6486], ["Hf", 0.5259, 0.5249, 0.8362], ["O", 0.3385, 0.7762, 0.4683], ["O", 0.923, 0.3011, 0.5876], ["P", 0.1007, 0.1321, 0.3653], ["O", 0.3617, 0.5403, 0.5235], ["O", 0.213, 0.0887, 0.0629], ["O", 0.0487, 0.2578, 0.9059], ["O", 0.3051, 0.003, 0.5243], ["P", 0.2268, 0.9372, 0.8095], ["O", 0.4198, 0.4137, 0.9156], ["O", 0.1977, 0.1884, 0.4464], ["P", 0.1063, 0.633, 0.307], ["O", 0.464, 0.5327, 0.181], ["O", 0.7871, 0.0075, 0.9372], ["Hf", 0.9037, 0.1477, 0.9147], ["O", 0.1068, 0.8194, 0.5163], ["O", 0.3619, 0.2606, 0.0539], ["O", 0.4518, 0.428, 0.6855], ["O", 0.6678, 0.9216, 0.0807], ["O", 0.9226, 0.1091, 0.7596], ["O", 0.2836, 0.3634, 0.2528], ["O", 0.2192, 0.5689, 0.3387], ["O", 0.8747, 0.4814, 0.7866], ["P", 0.1199, 0.0045, 0.02], ["P", 0.6921, 0.6791, 0.651], ["P", 0.8302, 0.6955, 0.0535], ["O", 0.3037, 0.8634, 0.8789], ["O", 0.6837, 0.393, 0.5529], ["O", 0.4566, 0.3445, 0.4965], ["O", 0.0702, 0.6562, 0.9196], ["P", 0.7337, 0.4897, 0.4834], ["O", 0.1182, 0.4374, 0.8123], ["Hf", 0.3051, 0.5195, 0.1849], ["O", 0.4958, 0.9832, 0.4132], ["O", 0.5467, 0.7758, 0.1789], ["O", 0.5109, 0.6698, 0.9574], ["O", 0.8027, 0.0713, 0.5536], ["O", 0.6292, 0.3841, 0.7926], ["P", 0.4341, 0.0041, 0.2998], ["Hf", 0.2754, 0.2082, 0.1971], ["O", 0.8198, 0.2861, 0.9482], ["O", 0.7808, 0.7896, 0.963], ["P", 0.1265, 0.3078, 0.822], ["Hf", 0.4595, 0.8056, 0.8567], ["O", 0.1154, 0.1871, 0.2484], ["P", 0.7157, 0.9024, 0.9555], ["P", 0.1158, 0.758, 0.6271], ["O", 0.4244, 0.6547, 0.7586], ["Hf", 0.9629, 0.1317, 0.5998], ["O", 0.5268, 0.9896, 0.2076], ["O", 0.3985, 0.1278, 0.2846], ["P", 0.546, 0.8884, 0.1202], ["O", 0.2534, 0.661, 0.1139], ["O", 0.2642, 0.3714, 0.5788], ["O", 0.9896, 0.1462, 0.4171], ["O", 0.633, 0.9856, 0.6463], ["O", 0.584, 0.6963, 0.5715], ["P", 0.9634, 0.4033, 0.5236], ["Hf", 0.7658, 0.4317, 0.8973], ["O", 0.1304, 0.9775, 0.8829], ["O", 0.1355, 0.7608, 0.2882], ["Hf", 0.5809, 0.6129, 0.104], ["O", 0.6187, 0.8788, 0.8687], ["O", 0.1206, 0.2441, 0.7049], ["P", 0.3855, 0.4175, 0.5673], ["Hf", 0.1731, 0.5127, 0.5022], ["O", 0.7415, 0.6782, 0.1395], ["Hf", 0.4236, 0.7103, 0.5927], ["Hf", 0.1048, 0.7143, 0.0759], ["Hf", 0.5762, 0.295, 0.64], ["O", 0.6343, 0.5013, 0.9842], ["O", 0.0055, 0.0527, 0.022], ["O", 0.6506, 0.6063, 0.7513], ["O", 0.0546, 0.384, 0.4404], ["Hf", 0.0121, 0.5666, 0.7814], ["O", 0.1009, 0.051, 0.6007], ["O", 0.2513, 0.2878, 0.8685], ["P", 0.3258, 0.3519, 0.9715], ["O", 0.7634, 0.78, 0.6866], ["O", 0.1984, 0.6576, 0.6194], ["O", 0.6779, 0.5188, 0.3744], ["O", 0.0292, 0.4943, 0.6071], ["Hf", 0.2248, 0.8817, 0.4064], ["O", 0.1241, 0.0038, 0.3471], ["O", 0.4431, 0.866, 0.6857], ["O", 0.3357, 0.9199, 0.2746], ["O", 0.9367, 0.7525, 0.1042], ["O", 0.4648, 0.895, 0.019], ["O", 0.1303, 0.8882, 0.0726], ["O", 0.6056, 0.15, 0.5277], ["O", 0.7618, 0.5942, 0.5731], ["O", 0.0491, 0.6106, 0.4166], ["O", 0.8443, 0.5866, 0.9826], ["O", 0.1702, 0.8515, 0.7167], ["O", 0.0563, 0.5818, 0.1934], ["O", 0.2532, 0.4369, 0.0299], ["O", 0.8606, 0.4558, 0.4607]]}, "run_times": ["r²SCAN and HSE06 on the channel's crystal in our DFT code (8 atoms): 64 s on 16 vCPUs (AMD EPYC).", "melt, quench and vibrations of the glass with PET-MAD, 6 runs (104 atoms): 1,494 to 1,848 s each on 4 vCPUs (AMD EPYC).", "r²SCAN relaxation of the glass in our DFT code, 6 runs (104 atoms): 165 to 645 s each on 16 vCPUs (AMD EPYC, Intel Xeon).", "levels of the glass in our DFT code, once with HSE06 and twice with dielectric-dependent PBE0, 6 runs (104 atoms): 415 to 674 s each on 16 vCPUs (AMD EPYC, Intel Xeon).", "melt and quench of the insulator on the channel with PET-MAD, 10 runs (256 atoms): 584 to 1,584 s each on 16 vCPUs (AMD EPYC, Intel Xeon).", "r²SCAN relaxation of the stack in our DFT code, 10 runs (256 atoms): 396 to 1,062 s each on 16 vCPUs (AMD EPYC, Intel Xeon)."]}